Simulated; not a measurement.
{"formula": "Fr2PtS2", "space_group": "Immm", "property": "refractive index and optical absorption", "method": {"name": "r²SCAN+rVV10 by independent particles, moved to HSE06's gap, without excitons, local fields, phonons or spin–orbit coupling", "program": "dft", "known_error": "In our tests on 54 crystals with direct gaps over 1.2 eV, it missed the refractive index measured below the gap by 3% on average, while Abbe numbers were about a quarter too high, and absorption near the edge was often only half the measured."}, "notes": ["If p, d or f levels of Pt form a band edge, spin–orbit coupling mixes them, which can brighten a weak or forbidden transition, though not one that parity forbids, and can shrink the spread between polarisations.", "The onsets share the error of HSE06's gap. In our tests on nine compounds of Pd, Pt or Ir without moments, none an oxide, fluoride or chloride, HSE06 missed the measured gap by 0.3 eV on average, either way.", "Coordinates of k are in the reciprocal axes of the conventional cell.", "The remaining notes are on the crystal's structure and ground state.", "Nearly all the compounds of Fr from which the hull is built are copies of like elements' compounds, so a missing competing phase is likelier than usual.", "The gap in r²SCAN+rVV10 is typically 20 to 30% too narrow, by our tests."], "structure": {"cell": {"a": 3.726, "b": 7.496, "c": 10.622}, "sites": [["Fr", "4i", 0, 0, 0.3082], ["Pt", "2b", 0, 0.5, 0.5], ["S", "4g", 0, 0.2002, 0]], "relaxed_in": "r²SCAN+rVV10", "starting_structure": "a guess, made by putting other elements into another crystal's structure, with its cell estimated from like compounds, by learned potentials and a fit to DFT's volumes"}, "values": {"refractive_index_at_long_wavelengths": 2.37, "electronic_permittivity": 5.6, "refractive_index_at_589_nm": 2.53, "refractive_index_at_589_nm_by_polarisation": {"along a": 2.88, "along b": 2.43, "along c": 2.22}, "birefringence_at_long_wavelengths": 0.495, "birefringence_at_589_nm": 0.658, "abbe_number": null, "onset_of_direct_absorption_at_1_per_μm_eV": 2.72, "onset_above_band_gap_eV": 0.46, "onset_of_direct_absorption_at_10_per_μm_eV": 3.52, "direct_absorption_at_589_nm_per_μm": 0, "efficiency_of_an_ideal_solar_cell_0.5_μm_thick_by_direct_absorption_percent": 6.6}, "ground_state": {"method": "r²SCAN+rVV10", "program": "dft", "energy_above_hull_meV_per_atom": 0, "magnetic_order": "none"}, "notes_on_the_results": {"notes": ["Every transition is moved up by 0.81 eV, which makes the least direct gap 2.69 eV, as in HSE06. The band gap in HSE06 is 2.26 eV, and without phonons nothing is absorbed between the two.", "The transition across r²SCAN+rVV10's least direct gap, at a point near k = (0.5, 0.3, 0.5), is weak: its Kane energy 2|p|²/m is 0.13 eV, as a mean over polarisations (0.39 along a, 0.00 along b and 0.00 along c). The first transition at that point whose mean Kane energy is 1 eV or more lies 1.15 eV higher.", "Some polarisation reaches 1 per μm at 2.69 eV, and at 2.92 eV all of them do, a spread of 0.23 eV. By axis, it is first reached at 2.69 eV along a, 2.92 eV along b and 2.89 eV along c.", "Up to 10 eV, the mean ε₂, smoothed by 0.1 eV, has peaks of 9.3 at 4.0 eV and 6.1 at 6.6 eV.", "The mean index rises by 0.1640 from 656 to 486 nm, for an Abbe number of 9.3, which doesn't count, since the crystal absorbs at or near those wavelengths.", "Sunlight (AM1.5G) offers 9.6 mA/cm² above the band gap of 2.26 eV, of which a film 500 nm thick on a mirror, with no reflection at its front, absorbs 3.7 by direct transitions. With only the radiative loss of a perfect absorber with that gap, a film's efficiency would be 6.6%. With so indirect a gap a real film also absorbs with a phonon's help, as silicon does, and could be far more efficient."]}, "run_times": {"this_property": ["HSE06 single point with band energies (5 atoms, 135 k-points, bands at 11 k-points): 15 s on 16 vCPUs (Intel Xeon).", "r²SCAN+rVV10 single point with independent-particle optics, 2 runs (5 atoms, 135 k-points): 30 s (1 k-point for the optics, 16 empty bands) and 3.5 min (32 empty bands, k·p interpolation between the k-points) on 4 vCPUs (Intel Xeon).", "Together these used 20 vCPU-minutes."]}}